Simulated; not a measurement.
{"formula": "Li3SmDy2Se6", "space_group": "C2/m", "property": "band gap", "method": {"name": "HSE06, without phonons or spin–orbit coupling", "program": "our DFT code", "known_error": "In our tests on six semiconductors with 4f electrons in the core, HSE06's gap was narrower than the measured one, mostly an edge of absorption, by 0.35 eV on average and by up to 0.6."}, "notes": ["Real 4f levels can lie within the gap, and absorb light below it.", "Coordinates of k are in the reciprocal axes of the conventional cell.", "The remaining notes are on the crystal's structure and ground state.", "Sm and Dy are calculated as trivalent, with their 4f electrons held in the core, so those moments and levels are left out. Their PAW files are pslibrary's, regenerated with an added f projector that was set by agreement with VASP.", "Sm's empty 4f level may really lie below the conduction band, and narrow the gap."], "structure": {"cell": {"a": 7.072, "b": 12.252, "c": 6.913, "beta": 109.92}, "sites": [["Li", "2a", 0, 0, 0], ["Li", "4g", 0, 0.332, 0], ["Sm", "2d", 0, 0.5, 0.5], ["Dy", "4h", 0, 0.1666, 0.5], ["Se", "4i", 0.2457, 0, 0.7533], ["Se", "8j", 0.2466, 0.1694, 0.2477]], "relaxed_in": "r²SCAN", "starting_structure": "a calculated one from the Alexandria database"}, "values": {"band_gap_eV": 2.29, "gap_type": "indirect", "valence_top_at": "Γ", "conduction_bottom_at": "zone-boundary point k = (0, 1, 0)", "least_direct_gap_eV": 2.88, "least_direct_gap_at": "zone-boundary point k = (0.5, 0.5, −0.5)"}, "ground_state": {"method": "r²SCAN", "program": "our DFT code", "energy_above_hull_meV_per_atom": 1, "band_gap_eV": 1.9, "magnetic_order_without_4f_moments": "none"}, "run_times": {"this_property": ["Our DFT code, HSE06 single point with band energies (12 atoms, 36 k-points, bands at 3 k-points): 66 s on 16 vCPUs (AMD EPYC)."]}}